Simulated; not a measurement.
{"formula": "RbMnO4", "space_group": "Pnma", "property": "lattice thermal conductivity", "of": {"temperature_K": 600}, "method": {"name": "the phonons' Boltzmann equation with three-phonon, four-phonon and isotope scattering, and wave-like tunnelling between branches, on forces from r²SCAN", "program": "The DFT code, phono3py 4.13 and FourPhonon 1.3, with our own scripts for the force constants", "known_error": "In our tests near 300 K, some in PBEsol, crystals that were too anharmonic for this method or had imaginary modes came out at 0.3 to 4 times the measured value."}, "notes": ["An element's sites are numbered in the order in which the structure lists them.", "Wavevectors q are in the reciprocal axes of the conventional cell.", "The remaining notes are on the crystal's structure and ground state.", "The gap in r²SCAN is typically 20 to 30% too narrow, by our tests."], "caution": "Some of these results are doubtful; see the notes after them.", "structure": {"cell": {"a": 9.574, "b": 5.62, "c": 7.626}, "sites": [["Rb", "4c", 0.1904, 0.25, 0.1513], ["Mn", "4c", 0.0467, 0.25, 0.7058], ["O", "4c", 0.1427, 0.25, 0.5354], ["O", "4c", 0.3855, 0.25, 0.8469], ["O", "8d", 0.0795, 0.0185, 0.8203]], "relaxed_in": "r²SCAN", "starting_structure": "a measured one from the Crystallography Open Database"}, "values": {"conductivity_W_per_m_K": null}, "ground_state": {"method": "r²SCAN", "program": "dft", "energy_above_hull_meV_per_atom": 12, "magnetic_order": "none"}, "notes_on_the_results": {"notes": ["The conductivity isn't settled, since at 600 K the calculated widths of its phonons are on average 65.3% of their frequencies, counting none as over 100%, and we trust this perturbation theory only up to 8%. Without four-phonon scattering, whose calculated rates are unsure once they are so high, the mean width would be 20.8%. The fitted force constants give no imaginary phonon.", "The solution itself came to 2.22 W/(m K), as a mean over directions. That and the figures below may be far off, and count as no values. In our tests, crystals that were too anharmonic mostly came out at 0.4 to 0.9 times their measured conductivities, but CuI at 4 times. The force constants were fitted to the forces in 58 randomly displaced supercells, with Born charges found by perturbation theory with r²SCAN.", "By direction, the solution came to 2.49 W/(m K) along a, 1.99 along b and 2.18 along c.", "The heat capacity is 2.18 MJ/(m³ K). In displacements as large as classical thermal motion's, the cubic forces are 21% of the harmonic ones. The strongest bonds set that figure, which says little of a loosely held atom. Over all the modes, most of which carry little heat, the phonons' widths are on average 65.3% of their frequencies, and would be 20.8% without four-phonon scattering. Four-phonon collisions make 87% of the scattering of those that carry the heat.", "Half of the heat is carried by phonons below 67 cm⁻¹, and nine tenths below 427, in a spectrum that reaches 1023 and whose widest gap runs from 436 to 936. Half is carried by free paths of over 0.03 nm, in modes that hold 11% of the heat capacity. Half is carried by phonons that are faster than 0.86 km/s, and half by those that live longer than 0.04 ps. These medians follow whichever modes still carry the heat, so more scattering can raise them.", "By frequency, in steps of 100 cm⁻¹ from zero, the shares of the heat are 67, 7, 0, 6, 13, 0, 0, 0, 0 and 5%, with 2% above 1000. By branch, counted from the lowest at each wavevector, the first 6 carry 16, 6, 4, 6, 5 and 1%, and the other 66 together 62%.", "These are the 8 modes with the largest shares of the heat on this mesh of 225 wavevectors, each with its number of equivalent wavevectors, its frequency, speed and lifetime, and their joint share: branch 1 at q = (1/5, 1/9, 0), ×4, 12 cm⁻¹, 1.4 km/s, 0.41 ps, 3.5%; branch 4 at q = (1/5, 1/9, 0), ×4, 29 cm⁻¹, 2.8 km/s, 0.06 ps, 2.1%; branch 1 at q = (0, 1/9, 0), ×2, 5 cm⁻¹, 0.86 km/s, 1.1 ps, 2.0%; branch 5 at q = (1/5, 1/9, 1/5), ×8, 36 cm⁻¹, 2.2 km/s, 0.03 ps, 1.5%; branch 2 at q = (0, 0, 1/5), ×2, 15 cm⁻¹, 1.6 km/s, 0.17 ps, 1.4%; branch 1 at q = (1/5, 2/9, 0), ×4, 15 cm⁻¹, 1.2 km/s, 0.26 ps, 1.4%; branch 1 at q = (1/5, 0, 0), ×2, 11 cm⁻¹, 1.5 km/s, 0.20 ps, 1.2%; branch 5 at q = (1/5, 0, 1/5), ×4, 35 cm⁻¹, 2.6 km/s, 0.03 ps, 1.0%. The modes nearest Γ also stand for the longer waves that the mesh misses, so their shares, and those of the lowest frequencies, depend on the mesh. The four-phonon rates are sampled at random, so the lifetime and share of a mode that is scattered mostly that way can be far off.", "It would be 5% higher without four-phonon scattering, the same with one isotope of each element, and the same by relaxation times, which treat every collision as resisting the flow. Tunnelling between modes gives 100% of it, or 2.2 W/(m K), which is left out of the shares of the heat above. In grains of 100 nm, whose walls scatter every phonon, it is 2.22 W/(m K), or 100% as much. That includes 2.2 W/(m K) of tunnelling, which was calculated again with the walls' scattering added to the modes' widths. Of the heat in those grains, tunnelling aside, half is carried below 67 cm⁻¹ and nine tenths below 427, and the lowest three branches carry 26%. With tunnelling, the conductivity within such a grain is 2.49 W/(m K) along a, 1.99 along b and 2.18 along c. Tunnelling isn't calculated again for the mean values without four-phonon scattering and with one isotope of each element, but is held at 2.2 W/(m K).", "By the fitted force constants, the lowest optical mode at Γ is 14 cm⁻¹, with 67% of its kinetic energy on O (35% on O1 and 31% on O2) and 23% on Mn; and the lowest mode of the waves that double the cell, at q = (0, 0, 1/2), is 18 cm⁻¹, moving the atoms mostly along b, with 39% of its kinetic energy on O (16% on O3 and 12% on O2), 35% on Rb and 27% on Mn. Under 40 cm⁻¹ the fit can be off by tens of cm⁻¹, and can hide a weak instability. A mode can be low because its atoms are heavy, so these shares needn't show which atom is held most loosely.", "At 600 K its phonons are strongly damped. Heat then also shifts their frequencies, which is left out, and can change the value by a third or more. The widths and the four-phonon share may be too high, and the conductivity too low, since the crystal has stiff bonds, with phonons up to 1023 cm⁻¹, and where such bonds swing, as in a molecular ion, this method can overstate four-phonon scattering.", "In its harmonic spectrum, by frozen waves, a mode at Γ or on the zone's boundary is too soft, beside the calculation's noise, to be sure of its frequency or that it's real."]}, "run_times": {"this_property": ["Drawing of randomly displaced supercells: 2 s on 4 vCPUs (AMD EPYC).", "r²SCAN single point, 62 runs: from 5 s (72 atoms, 3 k-points) to 37 s (120 atoms, 6 k-points) on 16 vCPUs, summing to 17 min.", "r²SCAN DFPT permittivity and Born charges with their ground state (24 atoms, 54 k-points, further k-points of its own for the field's response): 29 s on 16 vCPUs (AMD EPYC).", "phono3py and FourPhonon, phonon Boltzmann transport with three-phonon scattering and randomly sampled four-phonon processes, after a fit of force constants to given forces (24 atoms, 225 three-phonon q-points): 5.4 min on 16 vCPUs (AMD EPYC).", "Together these used 6.1 vCPU-hours."]}}